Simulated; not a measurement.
{"formula": "BiNiUO6", "space_group": "P-3", "property": "refractive index and optical absorption", "method": {"name": "r²SCAN+U by independent particles, moved to HSE06's gap, without excitons, local fields, phonons or spin–orbit coupling", "program": "dft", "known_error": "We have no test on magnets, and in our tests on 54 other crystals with direct gaps over 1.2 eV, it missed the refractive index measured below the gap by 3% on average."}, "notes": ["The onsets share the error of HSE06's gap. In our tests on 44 magnetic insulators of 3d metals, HSE06 missed the measured gap, mostly an edge of absorption, by 0.7 eV on average, and was usually too wide.", "The remaining notes are on the crystal's structure and ground state.", "In our tests on oxides of divalent Mn or Ni, the gap in r²SCAN with a U was mostly too narrow, by up to 1.8 eV.", "r²SCAN+U can choose the wrong magnetic order, or give one to a crystal that really has none."], "caution": "The crystal's structure or ground state is in some doubt; see the notes after the results.", "values": {"refractive_index_at_long_wavelengths": 2.51, "electronic_permittivity": 6.29, "refractive_index_at_589_nm": 2.65, "refractive_index_at_589_nm_by_polarisation": {"across c": 2.93, "along c": 2.1}, "birefringence_at_long_wavelengths": 0.038, "birefringence_at_589_nm": 0.835, "abbe_number": null, "onset_of_direct_absorption_at_1_per_μm_eV": 1.77, "onset_above_band_gap_eV": 0.39, "onset_of_direct_absorption_at_10_per_μm_eV": 1.8, "direct_absorption_at_589_nm_per_μm": 8.2, "efficiency_of_an_ideal_solar_cell_0.5_μm_thick_by_direct_absorption_percent": 20.3}, "structure": {"cell": {"a": 5.322, "c": 9.733}, "sites": [["Bi", "1a", 0, 0, 0], ["Bi", "1b", 0, 0, 0.5], ["Ni", "2d", "1/3", "2/3", 0.2413], ["U", "2d", "1/3", "2/3", 0.7574], ["O", "6g", 0.0012, 0.3608, 0.6437], ["O", "6g", 0.0068, 0.3331, 0.125]], "relaxed_in": "r²SCAN+U (U = 2.4 eV on Ni and 1 eV on uranium)", "starting_structure": "a calculated one from the Alexandria database"}, "ground_state": {"method": "r²SCAN+U", "program": "dft", "energy_above_hull_meV_per_atom": 63, "magnetic_order": "antiferromagnetic"}, "notes_on_the_results": {"notes": ["Every transition is moved up by 0.69 eV, which makes the least direct gap 1.77 eV, as in HSE06. The band gap in HSE06 is 1.38 eV, and without phonons nothing is absorbed between the two.", "The transition across r²SCAN+U's least direct gap is weak: its Kane energy 2|p|²/m is 0.13 eV, as a mean over polarisations (0.00 across c and 0.40 along c). No transition at that point up to 3.0 eV higher has a mean Kane energy of 1 eV. But absorption is strong just above that gap, so the transition across the least direct gap doesn't describe the edge.", "The polarisations' onsets lie close together: their spread, from where one reaches 1 per μm to where all do, is 0.02 eV.", "Up to 9 eV, the mean ε₂, smoothed by 0.1 eV, has peaks of 2.9 at 1.9 eV, 3.1 at 2.4 eV, 4.6 at 4.8 eV and 6.6 at 6.7 eV.", "Light of 589 nm lies above the direct gap, so the index there is the real part of a complex one, which we haven't tested and which can change fast with the wavelength. The mean index doesn't rise from 656 nm to 486, where it is 2.57 and 2.42, so it has no Abbe number.", "The mean indices, the absorption, its onsets and the efficiency are from n and k averaged over the three principal polarisations, whose permittivities are the eigenvalues of the complex tensor. The electronic permittivity is the mean of those eigenvalues in the static limit, and so needn't be the mean index squared. At 589 nm the three polarisations have indices of 2.10, 2.93 and 2.93, and coefficients 4πk/λ of 16, 4.6 and 4.6 per μm. Where the polarisations differ much, a real film or powder can be far from their mean, depending on its grains' size and orientation.", "Sunlight (AM1.5G) offers 33.6 mA/cm² above the band gap of 1.38 eV, of which a film 500 nm thick on a mirror, with no reflection at its front, absorbs 20.6 by direct transitions. With only the radiative loss of a perfect absorber with that gap, a film's efficiency would be 20.3%. With so indirect a gap a real film also absorbs with a phonon's help, as silicon does, and could be far more efficient.", "In a magnet one shift for all transitions is crude, and those within an ion's own shell, which colour many such crystals, are missing. If p, d or f levels of Bi and uranium form a band edge, spin–orbit coupling mixes them, which can brighten a weak or forbidden transition, though not one that parity forbids. r²SCAN+U misplaces the f levels of uranium, so the transitions from or to them are unreliable.", "The remaining notes are on the crystal's structure and ground state.", "The crystal's relaxation began in space group P-31c with 18 atoms in the primitive cell, and didn't keep that symmetry.", "The ground state's band edges weren't searched for again with spin–orbit coupling, so its gap with that may be too wide."]}, "run_times": {"this_property": ["HSE06 single point with band energies (36 atoms, 32 k-points, bands at 1 k-point, spin-polarised): 6.5 min on 32 vCPUs (Intel Xeon).", "r²SCAN+U single point with independent-particle optics, 2 runs (36 atoms, 300 k-points, spin-polarised): 6.3 min (1 k-point for the optics, 114 empty bands) and 70 min (172 empty bands, k·p interpolation between the k-points) on 16 vCPUs (Intel Xeon).", "Together these used 24 vCPU-hours."]}}